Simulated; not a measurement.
{"formula": "Fr2GeS3", "space_group": "C2/m", "property": "electric field gradients and quadrupole couplings", "method": {"name": "r²SCAN+rVV10", "program": "dft", "known_error": "In our tests on 74 crystals, 83 quadrupole couplings of various elements lay typically 10% from the measured ones, and within 25% four times in five, though small ones can be far off."}, "notes": ["The gradients are for atoms at rest. Vzz is the tensor's principal value of largest size. A coupling is the size of eQVzz/h, for the isotope's tabulated quadrupole moment Q (Stone, IAEA, INDC(NDS)-0833, 2021). A site's number counts its element's sites in the structure's order.", "We haven't compared a gradient at Fr1 and Fr2 with measurement, so the known error doesn't cover it.", "The values leave out spin–orbit coupling.", "The remaining notes are on the crystal's structure and ground state.", "Rough estimates, from structures that learned potentials relaxed, put some other structures of this formula higher, and DFT didn't calculate them.", "Nearly all the compounds of Fr from which the hull is built are copies of like elements' compounds, so a missing competing phase is likelier than usual.", "The gap in r²SCAN+rVV10 is typically 20 to 30% too narrow, by our tests."], "caution": "Some of these results are doubtful; see the notes after them.", "values": {"sites": {"Fr1": {"Vzz_1e21_V_per_m2": 20.2, "asymmetry": 0.17}, "Fr2": {"Vzz_1e21_V_per_m2": 11.0, "asymmetry": 0.1}, "Ge": {"Vzz_1e21_V_per_m2": -9.25, "asymmetry": 0.86, "isotope": "73Ge", "quadrupole_coupling_size_MHz": 43.8, "highest_NQR_line_MHz": 6.85}, "S1": {"Vzz_1e21_V_per_m2": -14.4, "asymmetry": 0.57, "Vzz_axis": "at 90° to its shortest bond (to Ge)", "isotope": "33S", "quadrupole_coupling_size_MHz": 24.1, "highest_NQR_line_MHz": 12.7}, "S2": {"Vzz_1e21_V_per_m2": 16.3, "asymmetry": 0.17, "Vzz_axis": "towards a neighbouring Ge", "isotope": "33S", "quadrupole_coupling_size_MHz": 27.3, "highest_NQR_line_MHz": 13.7}, "S3": {"Vzz_1e21_V_per_m2": 16.9, "asymmetry": 0.13, "Vzz_axis": "along c (towards a neighbouring Ge)", "isotope": "33S", "quadrupole_coupling_size_MHz": 28.4, "highest_NQR_line_MHz": 14.2}}}, "structure": {"cell": {"a": 13.885, "b": 7.286, "c": 10.062, "beta": 124.57}, "sites": [["Fr", "4i", 0.0784, 0, 0.3561], ["Fr", "4i", 0.2988, 0, 0.1832], ["Ge", "4i", 0.3861, 0, 0.8208], ["S", "4g", 0, 0.2703, 0], ["S", "4i", 0.2144, 0, 0.7763], ["S", "4i", 0.3917, 0, 0.6108]], "relaxed_in": "r²SCAN+rVV10", "starting_structure": "a guess, made by putting other elements into another crystal's structure, with its cell estimated from like compounds, by learned potentials and a fit to DFT's volumes"}, "ground_state": {"method": "r²SCAN+rVV10", "program": "dft", "energy_above_hull_meV_per_atom": 0, "magnetic_order": "none"}, "notes_on_the_results": {"notes": ["By Löwdin's projections, S1's p orbital along the axis of Vzz holds 1.85 electrons, and the two across it 1.44 each on average; S2's p orbital along the axis of Vzz holds 1.32 electrons, and the two across it 1.81 each on average; S3's p orbital along the axis of Vzz holds 1.31 electrons, and the two across it 1.81 each on average. These counts move charge from anions to cations, so they compare only between sites with like neighbours, and to about 0.03 electron. In our tests such counts followed large changes of a gradient, but not always those of about 10%.", "Where the asymmetry is near 1, Vzz's sign and axis say little."]}, "run_times": {"this_property": ["r²SCAN+rVV10 single point with electric field gradients (12 atoms, 100 k-points): 22 s on 16 vCPUs (Intel Xeon).", "r²SCAN+rVV10 single point (12 atoms, 100 k-points): 11 s on 16 vCPUs (AMD EPYC).", "Together these used 8.8 vCPU-minutes."]}}